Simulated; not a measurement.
{"formula": "Ca2Cu4ZnSi3", "space_group": "P-4m2", "property": "Bader charges", "method": {"name": "r²SCAN, with Bader's analysis of the density", "program": "our DFT code", "known_error": "In our tests on over 100 crystals, our DFT code's and VASP's mean charges of an element differed by 0.01 e in the median, and by about 0.3 e at most, in perchlorates, where our DFT code's match a calculation with all the electrons."}, "notes": ["Sites are numbered by element in the order of the structure's list, and are given only where an element's atoms differ by 0.05 e or more.", "A Bader charge is not an oxidation state: in a salt it's usually smaller, and in an alloy it also counts how the atoms share the space.", "Our own script averages the atoms' charges, and gives any maximum of the density on a bond between two like atoms of a non-metal or metalloid to those atoms.", "Electrons between the atoms, as in an electride, count as an atom's unless the density has a maximum there."], "structure": {"cell": {"a": 4.058, "c": 9.858}, "sites": [["Ca", "2g", 0, 0.5, 0.2449], ["Cu", "1a", 0, 0, 0], ["Cu", "1b", 0.5, 0.5, 0], ["Cu", "2g", 0, 0.5, 0.634], ["Zn", "1c", 0.5, 0.5, 0.5], ["Si", "1d", 0, 0, 0.5], ["Si", "2g", 0, 0.5, 0.8711]], "relaxed_in": "r²SCAN", "starting_structure": "a calculated one from the Alexandria database"}, "values": {"mean_charges_e": {"Ca": 1.39, "Cu": -0.45, "Zn": 0.08, "Si": -0.36}, "charges_of_unlike_sites_e": {"Cu1": -0.32, "Cu2": -0.32, "Cu3": -0.58}, "mean_basin_volumes_Å3": {"Ca": 13.1, "Cu": 15.9, "Zn": 15.2, "Si": 19.1}}, "ground_state": {"method": "r²SCAN", "program": "our DFT code", "energy_above_hull_meV_per_atom": 26, "magnetic_order": "none"}, "run_times": {"this_property": ["Our DFT code, r²SCAN single point with Bader charges (10 atoms, 576 k-points): 47 s on 4 vCPUs (AMD EPYC)."]}}